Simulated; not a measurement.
{"fragment": "CH3O", "formula": "CH3O", "covered_by": "F*, 14 in the cell, or 13.6 a nm²", "face": "Ir(111)", "about": "Part of a network of reactions for the thermal atomic layer deposition of Ir on itself. The slab was cut from the crystal at rev-vdW-DF2's lattice (a = 3.859 Å), and is 11.1 Å thick, with its lowest 67% of atoms held. In rev-vdW-DF2's tests of this slab with Cl, CO and an adatom, a finer k-mesh than the energies' moved an energy of adsorption by up to 0.02 eV (1.0%), a wider cell (where the site was the same) by 0.05 eV (2.3%), and more held layers by 0.06 eV (2.9%), where the percentages are of those energies' mean size.", "method": "Plane-wave PAW DFT in our DFT code. rev-vdW-DF2 made the structures and vibrations, from starts that learned potentials proposed, and r²SCAN+rVV10, optB88-vdW and RPBE are single points on those structures. optB88-vdW is close kin to rev-vdW-DF2, so their agreement shows little. RPBE has no dispersion, so it binds large fragments too weakly, to the slab and to each other. A star marks what is adsorbed. Energies are electronic, with no zero-point energy unless they say so. PET-MAD ran with D3 dispersion. The slab is Ir96, with its lowest 64 atoms held, in a cell of 1.03 nm² by 27.5 Å, with a dipole correction. Its k-mesh is 2×2 shifted for structures and 3×3 shifted for energies, which are extrapolated from a Gaussian smearing of 0.2 eV. Each energy had a search for lower electronic states. rev-vdW-DF2's also tested for a magnet, and the other methods have spin only where it found one. In a bond or a structure the slab's atoms are marked (s) and the layer's (l), and z is from the slab's highest atom under the layer alone. Atoms count as bonded within 1.22 times the sum of their covalent radii plus 0.1 Å, and hollows of different stacking aren't told apart. Wavenumbers are with the slab held still, so by the reduced mass the stretch of a bond to one of its atoms is too low, by up to about half where that atom is much the lighter. The layer is held still too, so the stretch of a heavy atom's bond to one of its light atoms can be several times too low. The layer's copies are spectators, and whatever the equation names is added to them. Every structure has that same count, which stay whole on the slab but are arranged anew, and its energy is taken against the layer alone, as its own search arranged it, which needn't be the lowest way. What is added can squeeze the spectators into the rest of a small cell, which can cost more than on a wide face at this coverage. Only a metal atom that is added, bare or in a complex, may bond to spectators, and not if one of its ligands is their like. Any other bond to one counts as another species, and so as another step. Whether such a layer would form, or last at a process's temperature, isn't tested here.", "the_layer_alone_in_rev-vdW-DF2": {"copies_by_their_bonds": {"F to 1 Ir": 14}}, "known_errors": ["Against 9 binding energies of H, O and small molecules on Ru, Rh and Ir, derived from measurements, the mean absolute error was 0.33 eV (29% of the mean size) in rev-vdW-DF2, 0.49 (43%) in r²SCAN+rVV10, 0.33 (29%) in optB88-vdW and 0.29 (25%) in RPBE. In rev-vdW-DF2, all of them were too strong. RPBE's error is mostly that of NH₃ and two alkanes, which it binds too weakly or not at all. In rev-vdW-DF2, 7 differences between them of over 0.2 eV (0.61 on average) were 25% off, and 100% had the right sign. So rev-vdW-DF2 missed our pass mark (0.2 eV and 25%, with differences under 50% off and 85% right in sign). Trends between faces are barely tested. No measured case had a halogen, a precursor or a large ligand, or was on Mo or a compound.", "That check is of clean faces. Among spectators only two values were checked, water's binding among O on Ru and CO's barrier to burning among O on Rh (with 0.44 of a layer, against the measured 0.5), and the mean absolute error was 0.18 eV (20% of the mean size) in rev-vdW-DF2, 0.33 (37%) in r²SCAN+rVV10, 0.18 (21%) in optB88-vdW and 0.27 (30%) in RPBE. These are too few for a pass.", "A lower arrangement may exist. A fragment that is no step's reactant has seldom had such a start.", "Of 161 random states and tops on covered faces, a search twice as long from another seed found one lower by over 0.1 eV for 29 (18%), by 1.12 eV at most, and only a higher one for 25. It found one for 1 of the 2 that had none.", "In 14 random cases with no spin in the narrower cells, VASP's r²SCAN+rVV10 gave the saddles' heights over their two ends within 0.008 eV of this program's on average (1.0% of their mean size), and 0.04 eV at worst."], "search": "The learned potential PET-MAD relaxed 72 starts, and then 32 changes to the lowest. Some were set aside, as it bonded to a spectator (16 starts); it broke up (2 starts). Another learned potential relaxed the lowest again. DFT relaxed 4 of the proposed structures.", "reaction": "CH4(g) + H2O(g) → CH3O* + 1.5 H2(g)", "its_energy_eV": {"covered": {"rev-vdW-DF2": 0.79, "r²SCAN+rVV10": 0.77, "optB88-vdW": 0.69, "RPBE": 1.87, "range": "1.18 eV, 115% of their mean size (0.10 eV without RPBE)", "signs": "agree"}, "clean": {"rev-vdW-DF2": 1.13, "r²SCAN+rVV10": 1.09, "optB88-vdW": 1.07, "RPBE": 1.99}}, "rise_from_the_clean_face_eV": {"rev-vdW-DF2": -0.34, "r²SCAN+rVV10": -0.33, "optB88-vdW": -0.38, "RPBE": -0.11, "range": "0.27 eV, 93% of their mean size (0.05 eV without RPBE)", "signs": "agree"}, "in_rev-vdW-DF2": {"bonded": "O to 1 Ir", "bonded_on_the_clean_face": "O to 3 Ir", "bonds_to_the_slab_Å": {"O5–Ir(s)": [1.89]}, "own_bonds_Å": {"C1–H2": 1.1, "C1–H3": 1.11, "C1–H4": 1.1, "C1–O5": 1.41}, "bader_charge_e": -0.05, "bader_charges_e": {"C1": 0.48, "H2": 0.11, "H3": 0.04, "H4": 0.1, "O5": -0.78}, "work_function_eV": {"the_layer_alone": 8.56, "with_it": 7.8}, "wavenumbers_cm-1": "92 197 206 267 278 503 954 1045 1057 1323 1373 1378 2803 2961 3009", "to_the_nearest_spectators_Å": ["O5–F(l) 2.70", "O5–F(l) 2.70", "C1–F(l) 2.70"], "structure_Å": "C1 0.00 0.00 2.96; H2 0.86 -0.35 3.56; H3 -0.53 -0.88 2.54; H4 -0.69 0.58 3.59; O5 0.50 0.86 1.96; Ir(s) 0.45 0.79 0.08; F(l) 1.86 3.20 1.88; F(l) -0.88 3.18 1.89; F(l) -2.32 0.85 1.88"}, "run_times": ["a search for a fragment's layers with the learned potential PET-MAD (118 atoms): 2,085 s on 16 vCPUs (AMD EPYC).", "anneals by molecular dynamics, and relaxations with a learned potential, and not DFT (110 atoms): 94 s on one shared H100.", "relaxations with a learned potential, and not DFT, 2 runs (110 to 115 atoms): 1 s each on one shared H100.", "rev-vdW-DF2 relaxation of a slab in our DFT code, 8 runs (110 to 115 atoms): 66 to 151 s each on 16 vCPUs (AMD EPYC, Intel Xeon).", "rev-vdW-DF2 single point on a slab in our DFT code, with a search for lower electronic states, 3 runs (110 to 115 atoms): 64 to 1,356 s each on 16 vCPUs (AMD EPYC, Intel Xeon).", "a search for a fragment's poses with the learned potential PET-MAD (101 atoms): 302 s on 16 vCPUs (AMD EPYC).", "a search for a fragment's poses among spectators with the learned potential PET-MAD (115 atoms): 335 s on 16 vCPUs (AMD EPYC).", "r²SCAN+rVV10 single point on a slab in our DFT code, with a search for lower electronic states, 2 runs (110 to 115 atoms): 309 to 984 s each on 16 vCPUs (AMD EPYC, Intel Xeon).", "optB88-vdW single point on a slab in our DFT code, with a search for lower electronic states, 2 runs (110 to 115 atoms): 61 to 129 s each on 16 vCPUs (AMD EPYC).", "RPBE single point on a slab in our DFT code, with a search for lower electronic states, 2 runs (110 to 115 atoms): 54 to 164 s each on 16 vCPUs (AMD EPYC, Intel Xeon).", "rev-vdW-DF2 force constants of an adsorbate by finite differences in our DFT code (115 atoms): 1,696 s on 16 vCPUs (Intel Xeon)."]}